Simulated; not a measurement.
{"material": "Ag(001) on PtSi(210) (MnP structure)", "family": "metal films on silicides and a germanide", "design": {"metal": "Ag(001)", "substrate": "PtSi(210)"}, "interface": "Ag(001) on PtSi(210) (MnP structure)", "metal_structure": "fcc", "model": "A clean film on a clean face, at 0 K. It is strained to a common cell with at least six of its atoms to a layer, and never to a smaller one or a multiple of that, even where the two lattices match, so it usually meets the face at many different sites. The work of adhesion is the work to part them, or twice the metal's surface energy if that is less. The contact angle follows from it by the Young–Dupré equation.", "method": "r²SCAN+rVV10 with PAW at 450 eV, in the DFT code. The learned potential PET-MAD searched for the face's reconstruction and the film's placing, and DFT relaxed the lowest that it found, with the ceramic's lower half held and the film's outer layers rigid. There is no dipole correction. Each material's crystal and surface energy, and an insulator's band edges, were calculated once beforehand, and aren't among this design's timed runs.", "check_against_measurements": {"summary": "No measurement of wetting was found for these crystals, so the values are unchecked. On insulating oxides and halides, the same method's changes were 0.73 J/m² off, against 0.84 for predicting none.", "properties": {}}, "work_of_adhesion_J_per_m2": 2.06, "work_to_part_J_per_m2": 2.06, "work_to_part_before_sides_relax_J_per_m2": 2.28, "work_to_part_by_PET_MAD_J_per_m2": 1.57, "given_back_as_sides_relax_J_per_m2": {"film": 0.17, "ceramic": 0.05}, "contact_angle_degrees": 54, "metal_surface_energy_J_per_m2": 1.29, "ceramic_surface_energy_mean_of_both_faces_J_per_m2": 1.63, "first_layer_above_highest_ceramic_atom_angstrom": 1.75, "first_layer_to_nearest_ceramic_atom": {"Ag–Si": {"least_angstrom": 2.43, "mean_angstrom": 2.7, "film_atoms": 13, "film_atoms_near_the_least": 10, "near_means_within_angstrom": 0.35}, "Ag–Pt": {"least_angstrom": 2.66, "mean_angstrom": 2.89, "film_atoms": 13, "film_atoms_near_the_least": 10, "near_means_within_angstrom": 0.35}}, "in_the_top_angstrom_of_a_cell_of_the_bare_face": "2 Si and 2 Pt", "area_angstrom2": 108.2, "film_principal_strains": [0.0406, -0.0364], "angle_as_laid_between_film_shortest_in_plane_bond_and_face_shortest_repeat_degrees": 14.4, "k_mesh": [3, 2, 1], "crystals": ["PtSi is indexed in Pnma, with a = 5.602 Å, b = 3.598 Å, c = 5.934 Å, as DFT relaxed it. It started from the Crystallography Open Database's entry 2106969, which PET-MAD relaxed first."], "structure_relaxed_by_PET_MAD": {"cell_angstrom": [[-9.12, 0.0, 0.0], [0.0, -11.868, 0.0], [0.0, 0.0, 27.278]], "elements": ["Si", "Si", "Si", "Si", "Pt", "Pt", "Pt", "Pt", "Pt", "Pt", "Pt", "Pt", "Si", "Si", "Si", "Si", "Si", "Si", "Si", "Si", "Pt", "Pt", "Pt", "Pt", "Pt", "Pt", "Pt", "Pt", "Si", "Si", "Si", "Si", "Si", "Si", "Si", "Si", "Pt", "Pt", "Pt", "Pt", "Pt", "Pt", "Pt", "Pt", "Si", "Si", "Si", "Si", "Si", "Si", "Si", "Si", "Pt", "Pt", "Pt", "Pt", "Pt", "Pt", "Pt", "Pt", "Si", "Si", "Si", "Si", "Ag", "Ag", "Ag", "Ag", "Ag", "Ag", "Ag", "Ag", "Ag", "Ag", "Ag", "Ag", "Ag", "Ag", "Ag", "Ag", "Ag", "Ag", "Ag", "Ag", "Ag", "Ag", "Ag", "Ag", "Ag", "Ag", "Ag", "Ag", "Ag", "Ag", "Ag", "Ag", "Ag", "Ag", "Ag", "Ag", "Ag", "Ag", "Ag", "Ag", "Ag", "Ag", "Ag", "Ag", "Ag", "Ag", "Ag", "Ag", "Ag", "Ag", "Ag", "Ag"], "positions_angstrom": [[-1.328, -2.23, 5.5], [-1.328, -8.164, 5.5], [-5.888, -0.741, 5.501], [-5.888, -6.675, 5.501], [-3.506, -1.153, 5.881], [-3.506, -7.087, 5.881], [-8.067, -1.817, 5.883], [-8.067, -7.752, 5.883], [-4.966, -4.889, 6.846], [-4.966, -10.823, 6.846], [-0.406, -4.015, 6.846], [-0.406, -9.949, 6.846], [-2.42, -5.294, 6.981], [-2.42, -11.229, 6.981], [-6.98, -3.608, 6.982], [-6.98, -9.543, 6.982], [-8.96, -0.367, 7.447], [-8.96, -6.301, 7.447], [-4.399, -2.604, 7.444], [-4.399, -8.538, 7.444], [-6.331, -1.231, 8.015], [-6.331, -7.165, 8.015], [-1.772, -1.738, 8.015], [-1.772, -7.672, 8.015], [-7.828, -4.789, 8.986], [-7.828, -10.723, 8.986], [-3.268, -4.112, 8.986], [-3.268, -10.047, 8.986], [-5.278, -5.445, 9.333], [-5.278, -11.379, 9.333], [-0.718, -3.456, 9.333], [-0.718, -9.39, 9.333], [-7.188, -2.519, 9.808], [-7.19, -8.448, 9.811], [-2.625, -0.457, 9.814], [-2.623, -6.383, 9.805], [-0.056, -1.156, 10.143], [-0.054, -7.075, 10.133], [-4.615, -1.817, 10.151], [-4.611, -7.764, 10.11], [-1.504, -4.744, 11.172], [-1.544, -10.663, 11.144], [-6.116, -4.172, 11.162], [-6.075, -10.101, 11.16], [-8.106, -5.499, 11.716], [-8.065, -11.472, 11.656], [-3.498, -3.37, 11.656], [-3.53, -9.327, 11.693], [-5.47, -0.572, 12.056], [-5.481, -6.518, 11.998], [-0.89, -2.414, 12.102], [-0.928, -8.303, 12.04], [-2.86, -1.114, 12.323], [-2.94, -7.058, 12.275], [-7.487, -1.868, 12.319], [-7.459, -7.762, 12.286], [-4.428, -4.839, 13.268], [-4.399, -10.77, 13.37], [-9.012, -4.11, 13.445], [-8.944, -9.983, 13.261], [-2.07, -5.286, 13.634], [-1.896, -11.182, 13.649], [-6.493, -3.569, 13.691], [-6.551, -9.536, 13.606], [-10.952, -15.046, 15.419], [-8.162, -14.173, 15.504], [-5.664, -13.098, 14.717], [-12.052, -12.488, 15.489], [-10.0, -17.771, 15.677], [-7.306, -16.922, 15.588], [-4.628, -15.617, 15.713], [-9.364, -20.466, 15.593], [-6.552, -19.577, 15.398], [-12.873, -18.543, 15.378], [-8.939, -11.497, 15.535], [-5.923, -22.378, 15.774], [-12.156, -21.34, 15.455], [-12.646, -14.094, 17.702], [-9.908, -13.206, 17.565], [-7.057, -12.356, 17.556], [-4.208, -11.374, 17.729], [-11.93, -16.83, 17.639], [-9.131, -15.917, 17.669], [-6.368, -15.019, 17.72], [-11.216, -19.567, 17.586], [-8.319, -18.698, 17.668], [-5.55, -17.762, 17.6], [-10.555, -22.323, 17.649], [-7.72, -21.455, 17.683], [-4.852, -20.455, 17.591], [-10.875, -15.026, 19.74], [-8.069, -14.113, 19.74], [-5.263, -13.2, 19.74], [-11.577, -12.287, 19.74], [-10.174, -17.765, 19.74], [-7.367, -16.852, 19.74], [-4.561, -15.939, 19.74], [-9.472, -20.504, 19.74], [-6.666, -19.591, 19.74], [-12.98, -18.678, 19.74], [-8.77, -11.374, 19.74], [-5.964, -22.33, 19.74], [-12.278, -21.417, 19.74], [-12.629, -14.113, 21.778], [-9.823, -13.2, 21.778], [-7.017, -12.287, 21.778], [-4.21, -11.374, 21.778], [-11.928, -16.852, 21.778], [-9.121, -15.939, 21.778], [-6.315, -15.026, 21.778], [-11.226, -19.591, 21.778], [-8.42, -18.678, 21.778], [-5.614, -17.765, 21.778], [-10.524, -22.33, 21.778], [-7.718, -21.417, 21.778], [-4.912, -20.504, 21.778]]}, "structure_relaxed_by_DFT": {"cell_angstrom": [[-9.12, 0.0, 0.0], [0.0, -11.868, 0.0], [0.0, 0.0, 27.278]], "elements": ["Si", "Si", "Si", "Si", "Pt", "Pt", "Pt", "Pt", "Pt", "Pt", "Pt", "Pt", "Si", "Si", "Si", "Si", "Si", "Si", "Si", "Si", "Pt", "Pt", "Pt", "Pt", "Pt", "Pt", "Pt", "Pt", "Si", "Si", "Si", "Si", "Si", "Si", "Si", "Si", "Pt", "Pt", "Pt", "Pt", "Pt", "Pt", "Pt", "Pt", "Si", "Si", "Si", "Si", "Si", "Si", "Si", "Si", "Pt", "Pt", "Pt", "Pt", "Pt", "Pt", "Pt", "Pt", "Si", "Si", "Si", "Si", "Ag", "Ag", "Ag", "Ag", "Ag", "Ag", "Ag", "Ag", "Ag", "Ag", "Ag", "Ag", "Ag", "Ag", "Ag", "Ag", "Ag", "Ag", "Ag", "Ag", "Ag", "Ag", "Ag", "Ag", "Ag", "Ag", "Ag", "Ag", "Ag", "Ag", "Ag", "Ag", "Ag", "Ag", "Ag", "Ag", "Ag", "Ag", "Ag", "Ag", "Ag", "Ag", "Ag", "Ag", "Ag", "Ag", "Ag", "Ag", "Ag", "Ag", "Ag", "Ag"], "positions_angstrom": [[-1.328, -2.23, 5.5], [-1.328, -8.164, 5.5], [-5.888, -0.741, 5.501], [-5.888, -6.675, 5.501], [-3.506, -1.153, 5.881], [-3.506, -7.087, 5.881], [-8.067, -1.817, 5.883], [-8.067, -7.752, 5.883], [-4.966, -4.889, 6.846], [-4.966, -10.823, 6.846], [-0.406, -4.015, 6.846], [-0.406, -9.949, 6.846], [-2.42, -5.294, 6.981], [-2.42, -11.229, 6.981], [-6.98, -3.608, 6.982], [-6.98, -9.543, 6.982], [-8.96, -0.367, 7.447], [-8.96, -6.301, 7.447], [-4.399, -2.604, 7.444], [-4.399, -8.538, 7.444], [-6.331, -1.231, 8.015], [-6.331, -7.165, 8.015], [-1.772, -1.738, 8.015], [-1.772, -7.672, 8.015], [-7.828, -4.789, 8.986], [-7.828, -10.723, 8.986], [-3.268, -4.112, 8.986], [-3.268, -10.047, 8.986], [-5.278, -5.445, 9.333], [-5.278, -11.379, 9.333], [-0.718, -3.456, 9.333], [-0.718, -9.39, 9.333], [-7.232, -2.512, 9.801], [-7.227, -8.443, 9.807], [-2.676, -0.468, 9.806], [-2.67, -6.399, 9.806], [-0.084, -1.165, 10.148], [-0.08, -7.091, 10.144], [-4.658, -1.818, 10.162], [-4.656, -7.76, 10.132], [-1.55, -4.734, 11.129], [-1.615, -10.65, 11.11], [-6.192, -4.193, 11.132], [-6.129, -10.116, 11.13], [-8.153, -5.515, 11.68], [-8.101, -11.484, 11.616], [-3.524, -3.364, 11.61], [-3.575, -9.313, 11.672], [-5.535, -0.596, 12.076], [-5.556, -6.55, 12.053], [-0.95, -2.386, 12.126], [-0.999, -8.27, 12.084], [-2.924, -1.102, 12.322], [-2.998, -7.035, 12.29], [-7.547, -1.884, 12.342], [-7.541, -7.782, 12.315], [-4.467, -4.806, 13.195], [-4.451, -10.76, 13.312], [-9.055, -4.133, 13.376], [-9.012, -10.026, 13.187], [-2.125, -5.24, 13.596], [-1.954, -11.153, 13.597], [-6.53, -3.6, 13.65], [-6.648, -9.595, 13.576], [-10.981, -15.035, 15.351], [-8.217, -14.186, 15.412], [-5.702, -13.116, 14.72], [-12.114, -12.5, 15.382], [-10.024, -17.768, 15.59], [-7.349, -16.937, 15.5], [-4.636, -15.636, 15.638], [-9.363, -20.45, 15.492], [-6.551, -19.552, 15.283], [-12.913, -18.579, 15.271], [-8.905, -11.495, 15.464], [-5.904, -22.361, 15.72], [-12.141, -21.324, 15.359], [-12.653, -14.097, 17.59], [-9.93, -13.211, 17.441], [-7.062, -12.358, 17.451], [-4.197, -11.375, 17.615], [-11.946, -16.839, 17.518], [-9.144, -15.92, 17.551], [-6.386, -15.015, 17.584], [-11.222, -19.569, 17.466], [-8.33, -18.7, 17.546], [-5.565, -17.769, 17.469], [-10.552, -22.321, 17.51], [-7.73, -21.445, 17.561], [-4.844, -20.446, 17.466], [-10.879, -15.025, 19.59], [-8.073, -14.112, 19.59], [-5.266, -13.199, 19.59], [-11.58, -12.286, 19.59], [-10.177, -17.764, 19.59], [-7.371, -16.851, 19.59], [-4.565, -15.938, 19.59], [-9.476, -20.503, 19.59], [-6.67, -19.59, 19.59], [-12.984, -18.677, 19.59], [-8.774, -11.373, 19.59], [-5.968, -22.329, 19.59], [-12.282, -21.416, 19.59], [-12.633, -14.112, 21.628], [-9.827, -13.199, 21.628], [-7.02, -12.286, 21.628], [-4.214, -11.373, 21.628], [-11.931, -16.851, 21.628], [-9.125, -15.938, 21.628], [-6.319, -15.025, 21.628], [-11.23, -19.59, 21.628], [-8.423, -18.677, 21.628], [-5.617, -17.764, 21.628], [-10.528, -22.329, 21.628], [-7.722, -21.416, 21.628], [-4.916, -20.503, 21.628]]}, "run_times": ["search of a film's placings with PET-MAD (116 atoms): 116 s on 16 vCPUs (AMD EPYC).", "r²SCAN+rVV10 relaxation of a slab, 5 runs (52 to 116 atoms): 72 to 491 s each on 16 vCPUs (AMD EPYC, Intel Xeon)."]}